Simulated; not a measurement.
{"formula": "Ba2Sr3Sb4", "space_group": "P2_1/c", "property": "refractive index and optical absorption", "method": {"name": "r²SCAN+rVV10 by independent particles, moved to HSE06's gap, without excitons, local fields, phonons or spin–orbit coupling", "program": "dft", "known_error": "In our tests on 54 crystals with direct gaps over 1.2 eV, it missed the refractive index measured below the gap by 3% on average, while Abbe numbers were about a quarter too high, and absorption near the edge was often only half the measured."}, "notes": ["Local fields, which are strong in a molecule or a molecular ion, would lower the index most along its bonds, and can halve the birefringence. If p, d or f levels of Sb form a band edge, spin–orbit coupling mixes them, which can brighten a weak or forbidden transition, though not one that parity forbids.", "Coordinates of k are in the reciprocal axes of the conventional cell.", "The remaining notes are on the crystal's structure and ground state.", "Without spin–orbit coupling, a narrow gap in r²SCAN+rVV10 of a compound of Sb, Te, Hg or Tl can be too wide as well as too narrow."], "caution": "Some of these results are doubtful; see the notes after them.", "values": {"refractive_index_at_long_wavelengths": 3.13, "electronic_permittivity": 9.78, "refractive_index_at_589_nm": 3.94, "refractive_index_at_589_nm_by_polarisation": {"at 52° from a": 3.74, "along b": 3.99, "at 29° from c": 4.08}, "birefringence_at_long_wavelengths": 0.167, "birefringence_at_589_nm": 0.335, "abbe_number": null, "onset_of_direct_absorption_at_1_per_μm_eV": 0.96, "onset_above_band_gap_eV": 0.18, "onset_of_direct_absorption_at_10_per_μm_eV": 2.1, "direct_absorption_at_589_nm_per_μm": 11, "efficiency_of_an_ideal_solar_cell_0.5_μm_thick_by_direct_absorption_percent": 23.0}, "structure": {"cell": {"a": 9.361, "b": 8.828, "c": 8.778, "beta": 113.43}, "sites": [["Ba", "4e", 0.311, 0.182, 0.4521], ["Sr", "2a", 0, 0, 0], ["Sr", "4e", 0.2797, 0.6534, 0.2858], ["Sb", "4e", 0.0021, 0.1171, 0.6171], ["Sb", "4e", 0.3999, 0.5369, 0.6772]], "relaxed_in": "r²SCAN+rVV10", "starting_structure": "a guess, made by putting other elements into another crystal's structure, and relaxing or resizing it with learned potentials"}, "ground_state": {"method": "r²SCAN+rVV10", "program": "dft", "energy_above_hull_meV_per_atom": 0, "magnetic_order": "none"}, "notes_on_the_results": {"notes": ["Every transition is moved up by 0.28 eV, which makes the least direct gap 0.89 eV, as in HSE06. The band gap in HSE06 is 0.78 eV, and without phonons nothing is absorbed between the two.", "The transition across r²SCAN+rVV10's least direct gap, at a point near k = (0, 0.01, 0.42), is weak: its Kane energy 2|p|²/m is 0.02 eV, as a mean over polarisations. The first transition at that point whose mean Kane energy is 1 eV or more lies 1.27 eV higher.", "The polarisations' onsets lie close together: their spread, from where one reaches 1 per μm to where all do, is 0.01 eV.", "Up to 8 eV, the mean ε₂, smoothed, has peaks of 2.8 at 1.3 eV and 14 at 3.1 eV.", "Light of 589 nm lies above the direct gap, so the index there is the real part of a complex one, which we haven't tested and which can change fast with the wavelength. The mean index rises by 0.1336 from 656 to 486 nm, for an Abbe number of 22.0, which doesn't count, since the crystal absorbs at or near those wavelengths.", "Sunlight (AM1.5G) offers 55.9 mA/cm² above the band gap of 0.78 eV, of which a film 500 nm thick on a mirror, with no reflection at its front, absorbs 50.5 by direct transitions. With only the radiative loss of a perfect absorber with that gap, a film's efficiency would be 23.0%.", "The onsets share the error of HSE06's gap. In our tests on 27 semiconductors to which it gave under 1 eV, HSE06 missed the measured gap by 0.2 eV on average."]}, "run_times": {"this_property": ["HSE06 single point with band energies (18 atoms, 3×3×3 k-mesh, bands at 12 k-points): 57 s on 32 vCPUs (AMD EPYC).", "r²SCAN+rVV10 single point with independent-particle optics, 2 runs (18 atoms, 48 k-points): 30 s (1 k-point for the optics, 81 empty bands) and 23 min (162 empty bands) on 16 vCPUs (AMD EPYC).", "Together these used 6.9 vCPU-hours."]}}